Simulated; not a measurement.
{"film": "hydrogenated amorphous silicon carbide (SiC:H) with 42% H", "guest": "Ca", "charge": "0", "method": "Plane-wave PAW DFT in our DFT code, at Γ, in fixed periodic cells with one added atom of the guest. Many starts were proposed by a learned potential, and r²SCAN found every structure here, with a cutoff of 330 eV, coarse grids and a held total spin. Energies are single points at those structures, with a free spin and the program's search for lower electronic states, in r²SCAN, r²SCAN+rVV10 and PBEsol at 570 eV, and in HSE06 and DD-PBE0 at 510 eV. (The cutoffs are smooth, and the program's warnings quote their upper ends, 10% higher.) Another method may prefer another site, spin or path than r²SCAN's. DD-PBE0 is PBE0 with 1/ε∞ of exact exchange, here 0.24. A full shell with a wide gap was tested for a magnetic state only in r²SCAN. There is no spin–orbit coupling, and no thermal or zero-point term. A cell's highest filled and lowest empty Kohn–Sham levels are given where they lie at the guest, shifted for its images, which can put them outside the gap.", "cells": "The film is modelled by 5 periodic cells, with no surface, which were chosen from 12 for a low energy and a wide gap. Each was built from chosen groups, with no dangling bond, by Wooten, Winer and Weaire's bond switching on our own rough springs, at a chosen 1.95 g/cm³, so its chemistry is assumed, and a deposited film has more defects. The learned potential PET-MAD-S 1.6 then relaxed each, with or without a brief anneal, and kept whichever of 70 or more local disturbances lowered it, and r²SCAN+rVV10 relaxed it to zero stress. This record uses 3 of them.", "check_against_measurements": "This film and charge haven't been checked. In the method's main check, which it missed, singly charged ions' barriers in SiO₂ and As₂Se₃ were about a quarter too low. Six looser comparisons were from 56% too low to 31% too high, and four disputed or doubtful measurements were missed by factors of 2 to 9.", "known_errors": "Cells' barriers scatter by a median 21% of their mean. A missed chain leaves a barrier too high, and a missed site too low. Searched twice as hard from another seed, 11 barriers under 2.8 eV moved by a mean of 7% (37% at worst). Higher ones are usually too high: 11 moved by a mean of 12% (39% at worst), mostly downwards. The RPA, at r²SCAN's structures, differed from 113 full shells' barriers by a mean of 4%, and VASP's r²SCAN from 14 barriers by 1%. In cells four times as large, 9 barriers at charge +1 moved by a mean of 1.4%, and 3 other saddles weren't found again. Real films have rarer and deeper traps, and other defects, than a few small cells do.", "film_alone": {"atoms_in_a_cell": {"Si": 40, "C": 44, "H": 60}, "density_g_per_cm3": 1.98, "r²SCAN_permittivity_at_Γ_as_a_median_of_three_cells": {"static": 5.76, "optical": 4.25}, "gap_at_Γ_eV": {"r²SCAN": 3.09, "r²SCAN+rVV10": 3.06, "PBEsol": 2.67, "HSE06": 3.7, "DD-PBE0": 4.37}}, "definitions": "A cell's barrier is the highest top on the lowest chain of hops found that takes the guest from its lowest site to a site at least 10 Å away, and counts from the lowest site. The search, in r²SCAN, pulled the guest from the low sites in many directions, ran elastic bands between some of them, converged the saddles that mattered, and relaxed to both sides of each. The other methods were run only at the first site and r²SCAN's one or two highest tops, so they can miss their own highest. It's that atom's own barrier, with no field and no other defect. The charge is the whole cell's, and the barrier has no correction for its images. The film's strain energy is that of its atoms as they stand, with the guest taken away, over the untouched film. Its lasting change compares the last site with the first, each emptied and relaxed. Two of the film's atoms count as bonded up to 0.33 Å over their covalent radii's sum, unless both are Si, Ge, B or P and they share two or more N, O or C neighbours. A bond is listed as broken or made only if their distance also changes by over 0.5 Å, and a metal's contacts with metals, Si or Ge aren't listed.", "this_charge's_mean_energy_over_the_stablest_at_mid-gap_eV": {"r²SCAN": 0.0, "HSE06": 0.0}, "mean_barrier_eV": {"r²SCAN": 2.69, "r²SCAN+rVV10": 2.7, "PBEsol": 2.53, "HSE06": 2.77, "DD-PBE0": 2.78}, "methods_spread_percent_of_r²SCAN's": 9, "methods_agree_on_the_cells'_order": true, "rates": {"about": "log₁₀ of the rate a second of such a move, from each method's mean barrier, with an assumed prefactor of 10¹³ a second, no field, and the film and the charge unchanged. An error of 0.2 eV is 1.5 powers of ten at 400 °C.", "100 °C": {"r²SCAN": -23.3, "r²SCAN+rVV10": -23.5, "PBEsol": -21.2, "HSE06": -24.4, "DD-PBE0": -24.5, "r²SCAN's_slowest_and_fastest_cells": [-25.6, -20.7]}, "400 °C": {"r²SCAN": -7.1, "r²SCAN+rVV10": -7.2, "PBEsol": -5.9, "HSE06": -7.7, "DD-PBE0": -7.8, "r²SCAN's_slowest_and_fastest_cells": [-8.4, -5.7]}}, "by_cell": {"cell 1": {"search": "92 pulls and 7 bands met 82 sites and 13 converged saddles, in 5,637 force calls, of which the last 3,837 gained little or nothing.", "barrier_eV": {"r²SCAN": 2.72, "r²SCAN+rVV10": 2.74, "PBEsol": 2.47, "HSE06": 2.77, "DD-PBE0": 2.77}, "r²SCAN": {"lowest_site": {"film's_bonds_changed": {"broken": {"C–H": 1}}, "neighbours_Å": "H 2.05, H 2.19, H 2.41, C 2.52, H 2.52, C 2.77, Si 3.06", "cell's_moment_μB": 0, "highest_filled_level": {"over_the_film's_valence_edge_eV": 0.1, "share_on_the_guest": 0.05}, "film's_strain_energy_eV": 4.67, "atoms_within_3.6_Å_of_the_guest_xyz": "H 1.11 0.71 1.58; H 0.99 1.70 -0.96; H 1.55 -0.50 -1.77; C -0.14 -2.41 -0.71; H -1.50 1.89 -0.74; H 0.68 -1.64 2.08; C -2.51 -1.16 0.21; C -1.76 1.41 -1.69; Si -1.18 -2.59 0.75; Si -2.63 -0.28 -1.55; C -0.29 -2.06 2.40; H 3.10 0.40 -0.61; Si 1.14 0.00 -3.12; H -0.87 3.24 0.53; Si 0.94 3.17 -1.20; H 2.42 -2.37 1.02; Si -0.48 1.78 -3.02; C -2.00 0.43 2.94; Si -3.16 -0.25 1.70"}, "highest_top": {"distance_from_the_lowest_site_Å": 3.9, "film's_bonds_changed_since_then": "none", "neighbours_Å": "H 1.98, H 2.05, H 2.12, H 2.13, H 2.26, H 2.26, H 2.35", "cell's_moment_μB": 0, "film's_strain_energy_eV": 5.54, "atoms_within_3.6_Å_of_the_guest_xyz": "H 1.48 -1.30 0.23; H 0.37 0.40 1.98; H 1.79 0.80 -0.79; H -1.31 0.25 -1.66; H -2.03 -0.84 0.54; H 1.31 -1.28 -1.32; H 0.50 1.21 -1.95; C -2.00 -1.94 0.57; C 0.85 -1.36 -2.36; H 2.84 0.42 0.55; C 2.73 1.08 -0.31; Si -0.87 -0.71 -2.75; Si 0.84 -0.68 2.89; H -2.02 0.54 2.38; Si -0.52 -3.06 1.00; C 0.46 2.20 -2.43; H -1.41 2.95 -0.67; C 0.51 -2.39 2.36; H 1.13 2.01 2.51"}, "hops": [{"top_eV": 2.72, "neighbours_at_the_top_Å": "H 1.98, H 2.05, H 2.12, H 2.13, H 2.26, H 2.26, H 2.35", "next_site_eV": 1.44, "neighbours_there_Å": "H 1.97, H 2.14, H 2.21, H 2.33, H 2.40, H 2.50, H 2.58", "guest_moves_Å": 8.9, "film's_largest_move_Å": 7.4, "lesser_sites_passed": 3}, {"top_eV": 1.97, "neighbours_at_the_top_Å": "H 1.99, H 2.00, H 2.18, H 2.19, H 2.66", "next_site_eV": 1.48, "neighbours_there_Å": "H 2.01, H 2.11, H 2.11, H 2.30, H 2.32, H 2.32, H 2.62", "guest_moves_Å": 3.0, "film's_largest_move_Å": 3.1}, {"top_eV": 1.82, "neighbours_at_the_top_Å": "H 1.98, H 2.07, H 2.08, H 2.17, H 2.21", "next_site_eV": 1.55, "neighbours_there_Å": "H 1.97, H 2.14, H 2.30, H 2.31, H 2.40, H 2.43, H 2.47", "guest_moves_Å": 2.0, "film's_largest_move_Å": 1.8}, {"top_eV": 2.22, "neighbours_at_the_top_Å": "H 1.96, H 2.07, H 2.18, H 2.32, H 2.38, H 2.66, H 2.66", "next_site_eV": 1.68, "neighbours_there_Å": "H 1.99, H 2.21, H 2.25, H 2.38, H 2.43, H 2.49, H 2.52", "guest_moves_Å": 3.0, "film's_largest_move_Å": 3.1}, {"top_eV": 2.61, "neighbours_at_the_top_Å": "H 1.98, H 2.06, H 2.07, H 2.22, H 2.33, H 2.49, H 2.56, Si 3.29", "next_site_eV": 2.35, "neighbours_there_Å": "H 2.01, H 2.04, H 2.13, H 2.26, H 2.32, H 2.37, H 2.37, Si 2.94", "guest_moves_Å": 2.0, "film's_largest_move_Å": 2.6}], "film's_bonds_changed_at_the_end": "none", "lasting_change_in_the_film_eV": 4.5}}, "cell 2": {"search": "9 paths that a learned potential proposed, 146 pulls (25 of them drawing together atoms of the film that had lost a bond) and 5 bands met 109 sites and 42 converged saddles, in 9,263 force calls, of which the last 3,978 gained little or nothing.", "barrier_eV": {"r²SCAN": 2.49, "r²SCAN+rVV10": 2.49, "PBEsol": 2.33, "HSE06": 2.55, "DD-PBE0": 2.56}, "r²SCAN": {"lowest_site": {"film's_bonds_changed": {"broken": {"Si–C": 3}, "made": {"Si–C": 1}}, "neighbours_Å": "C 2.36, H 2.37, H 2.41, C 2.42, H 2.54, H 2.66", "cell's_moment_μB": 0, "film's_strain_energy_eV": 3.44, "atoms_within_3.6_Å_of_the_guest_xyz": "C 0.09 2.35 0.16; H 1.36 -1.84 -0.65; H -1.11 -1.73 -1.26; C -2.22 0.55 -0.81; H -0.67 2.25 -0.62; H -0.08 0.00 2.54; H -2.13 -0.73 1.42; H 0.86 -2.36 1.00; H 1.31 1.08 2.36; C 0.28 1.02 2.73; C 1.55 -2.56 0.16; Si -2.16 -0.82 -1.93; Si -0.71 2.38 1.79; Si -2.94 0.39 0.79; H 2.99 -0.72 1.08; H -0.78 0.73 -3.20"}, "highest_top": {"distance_from_the_lowest_site_Å": 8.7, "film's_bonds_changed_since_then": {"broken": {"Si–C": 1}, "made": {"Si–C": 1}}, "neighbours_Å": "H 2.03, C 2.26, H 2.33, H 2.33, H 2.51", "cell's_moment_μB": 0, "film's_strain_energy_eV": 4.12, "atoms_within_3.6_Å_of_the_guest_xyz": "H 1.09 1.57 -0.68; C -1.45 -0.34 1.70; H -0.59 -0.38 -2.22; H 0.08 1.76 1.53; H -0.56 -0.67 2.24; H -0.18 -2.43 -0.61; Si -2.26 -1.33 0.47; H 1.54 0.35 2.25; H -2.22 0.13 -1.73; H 1.17 -0.17 -2.58; Si 2.29 1.75 0.21; C -2.79 -0.04 -0.81; H 2.62 -0.49 1.15; C 2.43 0.47 1.62; C -1.24 -2.66 -0.39; C 0.17 -0.33 -3.01; Si -1.05 2.58 2.06"}, "hops": [{"top_eV": 1.72, "neighbours_at_the_top_Å": "H 2.06, H 2.29, H 2.40, H 2.51, H 2.66, C 2.82, Si 3.00, C 3.10", "next_site_eV": 1.16, "neighbours_there_Å": "H 2.04, H 2.33, C 2.43, H 2.44, H 2.46, H 2.56, C 2.69", "guest_moves_Å": 3.7, "film's_largest_move_Å": 0.9}, {"top_eV": 1.59, "neighbours_at_the_top_Å": "H 2.03, H 2.24, H 2.24, H 2.50, H 2.62, H 2.62", "next_site_eV": 0.0, "neighbours_there_Å": "C 2.36, H 2.38, H 2.42, C 2.42, H 2.54, H 2.65", "guest_moves_Å": 3.7, "film's_largest_move_Å": 1.9, "lesser_sites_passed": 1}, {"top_eV": 2.48, "neighbours_at_the_top_Å": "H 2.06, H 2.12, H 2.23, H 2.37, H 2.50, H 2.56, H 2.67", "next_site_eV": 1.39, "neighbours_there_Å": "H 2.07, H 2.27, H 2.46, H 2.52, C 2.57, H 2.57, C 2.60, Si 2.81", "guest_moves_Å": 7.4, "film's_largest_move_Å": 2.0, "lesser_sites_passed": 2}, {"top_eV": 2.49, "neighbours_at_the_top_Å": "H 2.03, C 2.26, H 2.33, H 2.33, H 2.51", "next_site_eV": 1.81, "neighbours_there_Å": "H 2.22, C 2.26, H 2.27, H 2.35, H 2.36, H 2.40, H 2.50, H 2.61", "guest_moves_Å": 3.4, "film's_largest_move_Å": 1.3}], "film's_bonds_changed_at_the_end": {"broken": {"Si–C": 1}, "made": {"Si–C": 2}}, "lasting_change_in_the_film_eV": -2.61}}, "cell 3": {"search": "4 paths that a learned potential proposed, 217 pulls (17 of them drawing together atoms of the film that had lost a bond) and 16 bands met 144 sites and 29 converged saddles, in 12,758 force calls, of which the last 7,336 gained little or nothing.", "barrier_eV": {"r²SCAN": 2.86, "r²SCAN+rVV10": 2.86, "PBEsol": 2.78, "HSE06": 3.01, "DD-PBE0": 3.01}, "r²SCAN": {"lowest_site": {"film's_bonds_changed": {"broken": {"Si–C": 2}, "made": {"Si–Si": 1}}, "neighbours_Å": "C 2.35, H 2.37, C 2.41, H 2.60", "cell's_moment_μB": 0, "film's_strain_energy_eV": 3.36, "atoms_within_3.6_Å_of_the_guest_xyz": "C -0.07 -0.73 2.23; H 1.37 -1.43 -1.30; C 0.36 2.31 0.60; H -0.92 1.02 -2.21; H -2.19 1.16 1.18; H -1.16 -0.87 2.35; H -1.79 -1.81 -1.19; H 0.38 -1.72 2.23; H -2.27 1.48 -1.15; C -1.46 1.87 -1.77; Si -0.22 3.07 -0.96; H 2.84 1.59 -0.13; Si 2.11 2.58 0.75; H 3.27 -0.21 1.01; Si -0.63 2.80 2.03; H 1.50 -3.02 1.15; C -2.37 2.12 1.69"}, "highest_top": {"distance_from_the_lowest_site_Å": 8.1, "film's_bonds_changed_since_then": {"broken": {"Si–Si": 1, "Si–C": 1}, "made": {"Si–Si": 1, "Si–C": 1}}, "neighbours_Å": "H 2.09, H 2.13, H 2.22, H 2.26, H 2.32", "cell's_moment_μB": 0, "lowest_empty_level": {"over_the_film's_valence_edge_eV": 2.24, "share_on_the_guest": 0.38}, "film's_strain_energy_eV": 3.76, "atoms_within_3.6_Å_of_the_guest_xyz": "H -0.90 1.00 1.59; H -1.40 -1.51 0.54; H 1.43 1.55 0.69; H 0.87 -0.42 -2.04; H -0.73 0.52 -2.14; C 2.13 1.48 -0.15; C -0.07 -0.24 -2.59; H 1.67 1.76 -1.10; H 1.40 -2.29 -0.02; H 2.63 0.51 -0.19; H -2.06 1.59 -0.78; H 1.34 0.74 2.53; H 0.08 2.97 -0.24; C -1.61 -2.58 0.68; H -3.11 -0.47 -0.64; Si -0.47 2.38 2.15; C -0.59 3.37 0.53; H -1.10 -2.89 1.59; H -2.83 0.67 1.96; H 0.28 0.24 -3.50"}, "hops": [{"top_eV": 2.33, "neighbours_at_the_top_Å": "H 2.01, H 2.21, H 2.43, H 2.44, C 2.64, Si 2.80", "next_site_eV": 1.73, "neighbours_there_Å": "H 2.08, H 2.22, H 2.26, H 2.29, H 2.55, Si 2.67, Si 2.91, C 2.98", "guest_moves_Å": 4.3, "film's_largest_move_Å": 2.0}, {"top_eV": 2.3, "neighbours_at_the_top_Å": "H 2.10, H 2.30, H 2.30, H 2.42, C 2.61, Si 2.65, C 2.89, C 3.07", "next_site_eV": 0.93, "neighbours_there_Å": "H 2.05, H 2.20, H 2.31, C 2.35, H 2.38, H 2.41, H 2.55", "guest_moves_Å": 0.6, "film's_largest_move_Å": 1.2, "lesser_sites_passed": 1}, {"top_eV": 2.86, "neighbours_at_the_top_Å": "H 2.09, H 2.13, H 2.22, H 2.26, H 2.32", "next_site_eV": 1.68, "neighbours_there_Å": "H 2.24, H 2.31, H 2.34, C 2.40, H 2.47", "guest_moves_Å": 7.3, "film's_largest_move_Å": 1.3, "lesser_sites_passed": 2}], "film's_bonds_changed_at_the_end": {"broken": {"Si–Si": 1, "Si–C": 1}, "made": {"Si–Si": 1, "Si–C": 1}}, "lasting_change_in_the_film_eV": 0.07}}}, "doubts": ["Some of these results are doubtful; see the notes after them."], "notes_on_the_results": {"doubts": ["In cell 1 the guest leaves the film damaged, so a lower way probably exists, which may be a collective one."]}, "run_times": ["further relaxations at one charge, in r²SCAN at the searches' cutoff, in our DFT code, 3 runs (145 atoms): 1,061 to 1,666 s each on 8 vCPUs (AMD EPYC, AMD EPYC 9755, Intel Xeon).", "a stretch of the search for hops, in r²SCAN at the searches' cutoff, in our DFT code, 8 runs (145 atoms): 445 to 7,863 s each on 16 vCPUs (AMD EPYC, Intel Xeon, Intel Xeon 6975P-C).", "single points in r²SCAN, with the search for lower states, in our DFT code, 11 runs (144 to 145 atoms): 69 to 821 s each on 8 vCPUs (AMD EPYC, Intel Xeon).", "single points in r²SCAN, then r²SCAN+rVV10, then PBEsol, with the search for lower states, in our DFT code, 8 runs (145 atoms): 109 to 309 s each on 8 vCPUs (AMD EPYC, Intel Xeon).", "single points in HSE06, then DD-PBE0, with the search for lower states, in our DFT code, 8 runs (145 atoms): 13 to 39 s each on one H100.", "relaxations of the film with the guest taken out, in r²SCAN at the searches' cutoff, in our DFT code, 3 runs (144 atoms): 484 to 699 s each on 4 vCPUs (Intel Xeon).", "searches for saddles and their ends with a learned potential, and not DFT, 4 runs (145 atoms): 471 to 592 s each on one shared H100.", "saddles from proposed paths, in r²SCAN at the searches' cutoff, in our DFT code, 2 runs (145 atoms): 3,490 to 6,242 s each on 8 vCPUs (Intel Xeon).", "bands that could complete a lower chain, in r²SCAN at the searches' cutoff, in our DFT code, 2 runs (145 atoms): 19 to 39 s each on one H100."]}